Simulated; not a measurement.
{"formula": "YScAgZn", "space_group": "F-43m", "property": "Bader charges", "method": {"name": "r²SCAN, with Bader's analysis of the density", "program": "our DFT code", "known_error": "In our tests on over 100 crystals, our DFT code's and VASP's mean charges of an element differed by 0.01 e in the median, and by about 0.3 e at most, in perchlorates, where our DFT code's match a calculation with all the electrons."}, "notes": ["A Bader charge is not an oxidation state: in a salt it's usually smaller, and in an alloy it also counts how the atoms share the space.", "Our own script averages the atoms' charges, and gives any maximum of the density on a bond between two like atoms of a non-metal or metalloid to those atoms.", "Electrons between the atoms, as in an electride, count as an atom's unless the density has a maximum there."], "values": {"mean_charges_e": {"Y": 1.58, "Sc": 1.47, "Ag": -1.67, "Zn": -1.39}, "mean_basin_volumes_Å3": {"Y": 16.4, "Sc": 13.2, "Ag": 29.5, "Zn": 26.4}}, "structure": {"cell": {"a": 6.99}, "sites": [["Y", "4a", 0, 0, 0], ["Sc", "4b", 0.5, 0.5, 0.5], ["Ag", "4c", 0.25, 0.25, 0.25], ["Zn", "4d", 0.75, 0.75, 0.75]], "relaxed_in": "r²SCAN", "starting_structure": "a calculated one from the Alexandria database"}, "ground_state": {"method": "r²SCAN", "program": "our DFT code", "energy_above_hull_meV_per_atom": 46, "magnetic_order": "none"}, "run_times": {"this_property": ["Our DFT code, r²SCAN single point with Bader charges (4 atoms, 14×14×14 k-mesh): 15 s on 4 vCPUs (AMD EPYC)."]}}